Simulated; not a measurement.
{"property": "hyperfine couplings of a paramagnetic defect, as ESR and ENDOR would see them", "host": "zinc-blende GaAs", "formula": "GaAs", "defect": "Zn on a site of Ga next to a vacancy of As", "symbol": "Zn_Ga–v_As", "charge": 1, "spin_S": "1/2", "method": "Every coupling is calculated by DFT, and not measured, in the plane-wave PAW program VASP 6.6.1 (a patched build), with the tensors as in Szász, Hornos, Marsman and Gali (Phys. Rev. B 88, 075202). Each is under its method's name: the screened hybrid HSE06; DD-PBE0, an unscreened hybrid with a share of 1/ε∞ = 0.086 of exact exchange (with ε∞ from r²SCAN in our DFT code); the meta-GGA r²SCAN; or the GGA PBEsol. With less exact exchange a trapped carrier tends to spread further. The cell has 216 sites, on r²SCAN's lattice from our DFT code, with one mean-value k-point, a cutoff of 400 eV and the PAW files As_GW, Ga_GW and Zn_GW. The starting structure and the spin came from an earlier search over sites, shapes and spins, in r²SCAN and HSE06 in our DFT code. HSE06 relaxed it at that spin, aiming at forces under 0.05 eV/Å. Each method was then made self-consistent at that one structure and spin, from HSE06's orbitals. To show the one k-point's error, which is probably smaller in the hybrids, PBEsol was also run on a 2×2×2 Monkhorst–Pack mesh. It leaves out the frozen core's polarisation at As, Ga and Zn. No quadrupole coupling is given for Ga, as the field gradient there depends too much on the PAW file or on spin–orbit coupling. The calculation is scalar-relativistic, with no spin–orbit coupling, and so has no g shift and no orbital term. It has no vibrations either. Nuclear spins, moments and abundances are from EasySpin's table, after Stone (IAEA INDC(NDS)-0658 and 0650). For Zn the quadrupole moment is from Stone's later table (INDC(NDS)-0833).", "lab_check": "For nuclei other than transition-metal guests' own, the method passed its check against 73 measured couplings of 45 centres: HSE06's median error in a coupling's size was 7%, with 65 within 30%. DD-PBE0's was 7%, r²SCAN's 10% and PBEsol's 19%. HSE06's median error in 16 measured quadrupole couplings' sizes was 8%, and 58 of 71 centres had the point group of their source's model. Signs weren't checked, and many of the measured values were read from abstracts or from others' tables. Another 8 measured centres have no finished calculation.", "known_error": "In tests in HSE06 on a few centres, the largest coupling of the atom with the most spin changed by up to 7% in a cell twice as large (5 centres, in SiC, AlN, Si₃N₄ and HfO₂), by up to 3% with a higher cutoff and finer grids (9 centres), and by under 1% when relaxed further (10). In the first two of those tests, weaker couplings changed by up to 11% and 6%. All of those were at the Γ point. For five more centres in smaller cells of InGaZnO₄, In₂O₃ and ZnO, three of them at a mean-value point, the higher cutoff and finer grids changed none by over 4%. In narrower gaps the spin reaches further, and the errors are larger: for Se⁺ in Si, in PBEsol, 512 sites on a mesh changed the nearest Si's coupling by about 20%, and a weaker one by over a factor of two. Each PAW file was tested on a few small radicals or free ions, against all-electron X2C in PySCF in the same functional, with the coupling's operator by our own code. Each isotope below has VASP's error in a for the worst test with s-like spin, and for the worst with pure p or d spin, whose a comes from polarisation alone, where there was such a test. Those errors are percentages of the all-electron HSE06 value, and a positive one lies on the side away from zero. With p or d spin, much of r²SCAN's and PBEsol's difference from HSE06 in a is this error in the core's treatment, so b and the atoms' spins compare the functionals more fairly. The field gradients weren't tested in that way. Quadrupole couplings of B, Zn, Ga, Ge and In may be somewhat off. Searching 61 defects again, with three times the random moves, found a lower state at 7 of their 183 stable charges (4%).", "definitions": "Couplings are for H = S·A·I, with the state's whole spin S, and include the sign of the isotope's magnetic moment. The isotropic part a is the contact term. The axial part b is half of the dipolar principal value of largest size, so an axial tensor has a + 2b along its axis and a − b across it. At g = 2, 28.0 MHz splits a line by 1 mT. Vzz is the electric field gradient's principal value of largest size, and η is |Vxx − Vyy|/|Vzz|. In the methods other than HSE06, b and Vzz are from the principal values whose axes lie nearest to HSE06's. An atom's spin is the net spin, in electrons, of all the space that is nearer to it than to any other atom, so a vacancy's is shared among its neighbours. The parts by angular momentum are those within its PAW sphere, which misses much of a diffuse orbital and can take in some of a neighbour's. Places are in Å from the defect's middle. They and the axes are in the Cartesian frame of the primitive cell below. A small v is a vacancy.", "notes": ["In the search this charge was never the lowest, at any Fermi level in the gap, so it would be seen only out of equilibrium, as after light or irradiation."], "structure_in_HSE06": {"in_words": "One Zn lies 0.35 Å from a 4-fold site of Ga, with 3 As at 2.39 Å. A 4-fold site of As is empty, 2.81 Å from the Zn.", "atoms_as_element_x_y_z_spin": ["Zn -0.81 0.82 0.81 0.04", "As 0.85 2.03 2.03 0.00", "As -2.03 2.03 -0.85 0.00", "As -2.02 -0.85 2.02 0.00", "Ga 2.20 0.57 -2.21 0.41", "Ga -0.81 -2.41 -2.44 0.10", "Ga 2.47 -2.45 0.84 0.10"]}, "spin_on_all_atoms_by_element": {"HSE06": {"As": 0.25, "Ga": 0.7, "Zn": 0.04}, "DD-PBE0": {"As": 0.27, "Ga": 0.68, "Zn": 0.05}, "r²SCAN": {"As": 0.27, "Ga": 0.69, "Zn": 0.04}, "PBEsol": {"As": 0.28, "Ga": 0.67, "Zn": 0.05}, "PBEsol on the mesh": {"As": 0.28, "Ga": 0.67, "Zn": 0.05}}, "isotopes": {"⁶⁷Zn": {"I": "5/2", "γ/2π_MHz/T": 2.669, "Q_barn": 0.122, "natural_abundance_percent": 4.1, "tests_on_radicals": {"with s-like spin": {"all_electron_a_in_HSE06_MHz": 577, "VASP's_error_percent": {"HSE06": -2, "r²SCAN": -1, "PBEsol": 0}}, "VASP's_error_in_b_in_HSE06_percent": 3}}, "⁶⁹Ga": {"I": "3/2", "γ/2π_MHz/T": 10.248, "Q_barn": 0.171, "natural_abundance_percent": 60.108, "tests_on_radicals": {"with s-like spin": {"all_electron_a_in_HSE06_MHz": 1783, "VASP's_error_percent": {"HSE06": 1, "r²SCAN": -4, "PBEsol": 1}}, "with pure p spin": {"all_electron_a_in_HSE06_MHz": -310, "VASP's_error_percent": {"HSE06": 6, "r²SCAN": 39, "PBEsol": 2}}, "VASP's_error_in_b_in_HSE06_percent": 3}}, "⁷⁵As": {"I": "3/2", "γ/2π_MHz/T": 7.315, "Q_barn": 0.314, "natural_abundance_percent": 100.0, "tests_on_radicals": {"with s-like spin": {"all_electron_a_in_HSE06_MHz": 1127, "VASP's_error_percent": {"HSE06": 2, "r²SCAN": -3, "PBEsol": 3}}, "with pure p spin": {"all_electron_a_in_HSE06_MHz": -25.0, "VASP's_error_percent": {"HSE06": 43, "r²SCAN": 218, "PBEsol": -30}}, "VASP's_error_in_b_in_HSE06_percent": 1}}}, "about_the_shells": "No symmetry was imposed on the runs. The approximate point group has those of the crystal's operations that keep the nearby atoms within 0.07 Å (0.2 Å in a flexible network, if its bonds match), and the main spins and their couplings within 15%, in HSE06 or on a mesh if one was run. Spins and tensors are averaged over it, since the supercell and its k-point often have less symmetry than the defect. Where they split like nuclei by more than that, the group found is too low. A shell is the nuclei of one element that lie about as far from the defect's middle and whose principal values match within about 5% of the largest, by symmetry or by chance. Its values are their mean, and its place, neighbours and axis are those of one of them. Only the defect's own atoms, those with the most spin and the most strongly coupled are given, and none that lies nearly as close to the defect's image in the next cell. The values are for one frozen structure, whose spin can be gathered on fewer atoms than ESR finds. A real centre that hops or tunnels between like distortions shows their average, and one on another of the host's sites may differ.", "approximate_point_group": "Cs", "shells": [{"nucleus": "⁶⁷Zn", "count": 1, "role": "the defect's own", "place_Å": "-0.81 0.82 0.81", "from_the_nearest_atom_with_the_most_spin_Å": 4.26, "neighbours": "3 As at 2.39 Å", "spin_on_each_atom": {"HSE06": 0.045, "DD-PBE0": 0.046, "r²SCAN": 0.041, "PBEsol": 0.05, "PBEsol on the mesh": 0.046}, "spin_in_its_sphere_in_HSE06": {"p": 0.005}, "isotropic_a_MHz": {"HSE06": 1.08, "DD-PBE0": 1.49, "r²SCAN": 1.77, "PBEsol": 1.65, "PBEsol on the mesh": 2.26}, "axial_b_MHz": {"HSE06": 0.94, "DD-PBE0": 1.09, "r²SCAN": 0.98, "PBEsol": 1.26, "PBEsol on the mesh": 1.12}, "principal_values_in_HSE06_MHz": [2.96, 0.19, 0.08], "axis_of_b_in_HSE06": "-0.53 0.66 0.53", "quadrupole_coupling_eQVzz/h_MHz": {"HSE06": 44.1, "DD-PBE0": 43.4, "r²SCAN": 43.6, "PBEsol": 42.2, "PBEsol on the mesh": 42.6}, "η_in_HSE06": 0.02}, {"nucleus": "⁶⁹Ga", "count": 1, "role": "the one with the most spin in HSE06", "place_Å": "2.20 0.57 -2.21", "neighbours": "3 As at 2.45 to 2.46 Å", "spin_on_each_atom": {"HSE06": 0.405, "DD-PBE0": 0.363, "r²SCAN": 0.388, "PBEsol": 0.326, "PBEsol on the mesh": 0.328}, "spin_in_its_sphere_in_HSE06": {"s": 0.056, "p": 0.173, "d": 0.001}, "isotropic_a_MHz": {"HSE06": 831, "DD-PBE0": 701, "r²SCAN": 778, "PBEsol": 593, "PBEsol on the mesh": 593}, "axial_b_MHz": {"HSE06": 70.8, "DD-PBE0": 64.7, "r²SCAN": 71.4, "PBEsol": 57.6, "PBEsol on the mesh": 58.1}, "principal_values_in_HSE06_MHz": [972, 761, 760], "axis_of_b_in_HSE06": "0.57 0.59 -0.57"}, {"nucleus": "⁶⁹Ga", "count": 1, "place_Å": "5.06 0.61 -5.05", "from_the_nearest_atom_with_the_most_spin_Å": 4.04, "neighbours": "4 As at 2.45 to 2.47 Å", "spin_on_each_atom": {"HSE06": 0.018, "DD-PBE0": 0.017, "r²SCAN": 0.018, "PBEsol": 0.016, "PBEsol on the mesh": 0.016}, "spin_in_its_sphere_in_HSE06": {"s": 0.004, "p": 0.009, "d": 0.002}, "isotropic_a_MHz": {"HSE06": 62.8, "DD-PBE0": 57.5, "r²SCAN": 60.2, "PBEsol": 53.4, "PBEsol on the mesh": 47.8}, "axial_b_MHz": {"HSE06": 4.62, "DD-PBE0": 4.34, "r²SCAN": 4.91, "PBEsol": 3.86, "PBEsol on the mesh": 3.92}, "principal_values_in_HSE06_MHz": [72.1, 58.9, 57.5], "axis_of_b_in_HSE06": "0.48 0.73 -0.48"}, {"nucleus": "⁷⁵As", "count": 1, "place_Å": "3.63 -0.82 -3.63", "from_the_nearest_atom_with_the_most_spin_Å": 2.45, "neighbours": "4 Ga at 2.45 to 2.47 Å", "spin_on_each_atom": {"HSE06": 0.046, "DD-PBE0": 0.044, "r²SCAN": 0.045, "PBEsol": 0.042, "PBEsol on the mesh": 0.043}, "spin_in_its_sphere_in_HSE06": {"s": 0.002, "p": 0.019, "d": 0.002}, "isotropic_a_MHz": {"HSE06": 40.8, "DD-PBE0": 29.7, "r²SCAN": 44.1, "PBEsol": 23.8, "PBEsol on the mesh": 20.9}, "axial_b_MHz": {"HSE06": 14.8, "DD-PBE0": 14.4, "r²SCAN": 15.4, "PBEsol": 13.2, "PBEsol on the mesh": 13.9}, "principal_values_in_HSE06_MHz": [70.4, 27.8, 24.1], "axis_of_b_in_HSE06": "-0.65 0.40 0.65", "quadrupole_coupling_eQVzz/h_MHz": {"HSE06": 20.7, "DD-PBE0": 22.5, "r²SCAN": 21.2, "PBEsol": 23.7, "PBEsol on the mesh": 24.7}, "η_in_HSE06": 0.58}, {"nucleus": "⁶⁹Ga", "count": 2, "place_Å": "5.05 3.42 -2.23", "from_the_nearest_atom_with_the_most_spin_Å": 4.03, "neighbours": "4 As at 2.45 to 2.47 Å", "spin_on_each_atom": {"HSE06": 0.017, "DD-PBE0": 0.016, "r²SCAN": 0.017, "PBEsol": 0.015, "PBEsol on the mesh": 0.015}, "spin_in_its_sphere_in_HSE06": {"s": 0.004, "p": 0.009, "d": 0.002}, "isotropic_a_MHz": {"HSE06": 58.0, "DD-PBE0": 51.9, "r²SCAN": 55.8, "PBEsol": 47.0, "PBEsol on the mesh": 48.8}, "axial_b_MHz": {"HSE06": 4.41, "DD-PBE0": 4.21, "r²SCAN": 4.73, "PBEsol": 3.85, "PBEsol on the mesh": 3.82}, "principal_values_in_HSE06_MHz": [66.8, 54.1, 53.0], "axis_of_b_in_HSE06": "-0.48 -0.51 0.71"}, {"nucleus": "⁷⁵As", "count": 2, "place_Å": "0.79 2.01 -3.62", "from_the_nearest_atom_with_the_most_spin_Å": 2.46, "neighbours": "4 Ga at 2.45 to 2.47 Å", "spin_on_each_atom": {"HSE06": 0.039, "DD-PBE0": 0.038, "r²SCAN": 0.038, "PBEsol": 0.036, "PBEsol on the mesh": 0.035}, "spin_in_its_sphere_in_HSE06": {"s": 0.002, "p": 0.016, "d": 0.001}, "isotropic_a_MHz": {"HSE06": 31.0, "DD-PBE0": 21.2, "r²SCAN": 34.9, "PBEsol": 15.9, "PBEsol on the mesh": 16.6}, "axial_b_MHz": {"HSE06": 12.5, "DD-PBE0": 12.3, "r²SCAN": 13.0, "PBEsol": 11.3, "PBEsol on the mesh": 11.2}, "principal_values_in_HSE06_MHz": [56.1, 20.1, 16.8], "axis_of_b_in_HSE06": "0.35 -0.63 0.69", "quadrupole_coupling_eQVzz/h_MHz": {"HSE06": 28.6, "DD-PBE0": 30.1, "r²SCAN": 28.9, "PBEsol": 30.9, "PBEsol on the mesh": 30.4}, "η_in_HSE06": 0.48}, {"nucleus": "⁶⁹Ga", "count": 2, "place_Å": "-0.81 -2.41 -2.44", "from_the_nearest_atom_with_the_most_spin_Å": 4.24, "neighbours": "3 As at 2.40 to 2.41 Å", "spin_on_each_atom": {"HSE06": 0.096, "DD-PBE0": 0.1, "r²SCAN": 0.094, "PBEsol": 0.104, "PBEsol on the mesh": 0.107}, "spin_in_its_sphere_in_HSE06": {"s": 0.002, "p": 0.035, "d": 0.001}, "isotropic_a_MHz": {"HSE06": 20.6, "DD-PBE0": 22.2, "r²SCAN": 27.1, "PBEsol": 20.8, "PBEsol on the mesh": 20.1}, "axial_b_MHz": {"HSE06": 14.1, "DD-PBE0": 16.0, "r²SCAN": 15.3, "PBEsol": 17.3, "PBEsol on the mesh": 18.0}, "principal_values_in_HSE06_MHz": [48.7, 6.64, 6.36], "axis_of_b_in_HSE06": "0.56 0.55 0.61"}, {"nucleus": "⁷⁵As", "count": 1, "place_Å": "6.47 -0.82 -6.47", "from_the_nearest_atom_with_the_most_spin_Å": 6.19, "neighbours": "4 Ga at 2.45 to 2.46 Å", "spin_on_each_atom": {"HSE06": 0.012, "DD-PBE0": 0.013, "r²SCAN": 0.013, "PBEsol": 0.013, "PBEsol on the mesh": 0.014}, "spin_in_its_sphere_in_HSE06": {"s": 0.001, "p": 0.006}, "isotropic_a_MHz": {"HSE06": 28.2, "DD-PBE0": 26.8, "r²SCAN": 28.7, "PBEsol": 27.1, "PBEsol on the mesh": 25.0}, "axial_b_MHz": {"HSE06": 4.23, "DD-PBE0": 4.38, "r²SCAN": 4.69, "PBEsol": 4.31, "PBEsol on the mesh": 4.79}, "principal_values_in_HSE06_MHz": [36.6, 24.3, 23.5], "axis_of_b_in_HSE06": "-0.62 0.49 0.62", "quadrupole_coupling_eQVzz/h_MHz": {"PBEsol": -5.21, "PBEsol on the mesh": -3.49}, "η_in_HSE06": 0.92}], "agreement_between_methods": {"about": "Each is against HSE06. The overlap is 1 − Σ|s − s′|/Σ(|s| + |s′|) over all atoms, and is 1 where their spins are the same. The counts and the mean are over the shells above that have a principal value of 5 MHz or more in HSE06, and the mean is of the changes' sizes, in the principal value whose axis lies nearest to that of HSE06's largest.", "DD-PBE0": {"overlap_of_the_atoms'_spins": 0.95, "shells_with_the_same_sign_of_a": "7 of 7", "same_strongest_shell": true, "mean_change_in_the_largest_principal_value_percent": 12}, "r²SCAN": {"overlap_of_the_atoms'_spins": 0.97, "shells_with_the_same_sign_of_a": "7 of 7", "same_strongest_shell": true, "mean_change_in_the_largest_principal_value_percent": 7}, "PBEsol": {"overlap_of_the_atoms'_spins": 0.91, "shells_with_the_same_sign_of_a": "7 of 7", "same_strongest_shell": true, "mean_change_in_the_largest_principal_value_percent": 20}}, "host_crystal": {"space_group": "F-43m", "primitive_cell_Å": ["2.8340 -2.8341 0.0000", "-2.8340 0.0000 -2.8340", "2.8340 2.8341 0.0000"], "supercell_matrix": [[3, 6, 3], [3, 0, 3], [3, 0, -3]], "nearest_image_Å": 17}, "run_times": ["a rough start in PBEsol or PBEsol+U, an HSE06 relaxation, and the couplings in HSE06 and then in the three other methods, and in PBEsol on a mesh, in VASP (215 atoms): 9,264 s on 32 vCPUs (AMD EPYC)."]}